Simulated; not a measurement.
{"formula": "Ba2In3Ga4Ge", "space_group": "P-4m2", "property": "orbital make-up of the electronic states", "method": {"name": "r²SCAN, with Löwdin's projections of the states", "program": "our DFT code", "known_error": "In our tests on 61 crystals, our DFT code and VASP agreed within 0.05 eV on a centre and 1 point on a share nine times in ten, but another choice of orbitals often changes a share by 10 to 60% of itself, and typically moves a centre by 0.1 eV, or by 0.3 for an early metal's d and 0.7 for a metal's p."}, "notes": ["Our DFT code projects the states on free atoms' orbitals, made orthogonal by Löwdin's method, and our own script averages over energy, so counts and shares are approximate.", "A shell's centre is the mean energy of the middle 80% of its filled states, over all its element's atoms, and its marks are the means around their 10% and 90% points. Its count includes its share of the bonds, so a formally empty shell has one too.", "Energies are from the Fermi level, and states are counted down to −17 eV. A shell may have gaps between its marks, so its centre is a mean and needn't be a level. Weight in a distant band can pull a mark far out, and the centre too.", "Densities of states are of both spins, and are converged to about 5%, except beside narrow peaks and in dips. Those at the Fermi level are averaged over about 0.1 eV, so beside a steep edge they take in its tail.", "The rest of the states lies in shells that aren't named, such as most elements' outer s, or in no orbital, as between the atoms. Most metals' empty p shells aren't projected on, so their neighbours' counts and shares take in part of that weight.", "The empty d shell of Ba is projected on for the shares, and not for the counts.", "The d shell of Ba is wide enough to take in part of the neighbours' states, so its weight at the Fermi level can be too high.", "These states are calculated without spin–orbit coupling, which would split Ba 5p and In 5p."], "structure": {"cell": {"a": 4.816, "c": 11.041}, "sites": [["Ba", "2g", 0, 0.5, 0.2484], ["In", "1a", 0, 0, 0], ["In", "2g", 0, 0.5, 0.6291], ["Ga", "1c", 0.5, 0.5, 0.5], ["Ga", "1d", 0, 0, 0.5], ["Ga", "2g", 0, 0.5, 0.8761], ["Ge", "1b", 0.5, 0.5, 0]], "relaxed_in": "r²SCAN", "starting_structure": "a calculated one from the Alexandria database"}, "values": {"filled_shells": {"Ba 5p": {"electrons_per_atom": 5.9, "centre_eV": -14.07, "lower_mark_eV": -14.2, "upper_mark_eV": -13.4}, "In 5s": {"electrons_per_atom": 1.1, "centre_eV": -5.96, "lower_mark_eV": -9.0, "upper_mark_eV": -2.4}, "In 5p": {"electrons_per_atom": 2.2, "centre_eV": -3.23, "lower_mark_eV": -8.8, "upper_mark_eV": -0.7}, "Ga 4s": {"electrons_per_atom": 1.2, "centre_eV": -6.3, "lower_mark_eV": -9.4, "upper_mark_eV": -2.4}, "Ga 4p": {"electrons_per_atom": 2.3, "centre_eV": -3.08, "lower_mark_eV": -8.5, "upper_mark_eV": -0.7}, "Ge 4s": {"electrons_per_atom": 1.5, "centre_eV": -7.97, "lower_mark_eV": -10.2, "upper_mark_eV": -2.6}, "Ge 4p": {"electrons_per_atom": 2.7, "centre_eV": -2.97, "lower_mark_eV": -7.4, "upper_mark_eV": -0.8}}, "states_at_the_fermi_level_per_eV_per_atom": 0.27, "mean_states_per_eV_per_atom_in_ranges_from_the_fermi_level": {"−1.5 to 0 eV": 0.38, "−0.3 to 0 eV": 0.27, "0 to 0.3 eV": 0.28, "0 to 1.5 eV": 0.41}, "shares_at_the_fermi_level_percent": {"Ga 4p": 35, "In 5p": 23, "Ba 5d": 14, "Ge 4p": 10, "Ga 4s": 8, "In 5s": 3, "Ge 4s": 3, "the rest": 4}, "states_at_the_fermi_level_per_eV_per_atom_of_its_element": {"Ba 5d": 0.19, "In 5s": 0.027, "In 5p": 0.21, "Ga 4s": 0.054, "Ga 4p": 0.24, "Ge 4s": 0.08, "Ge 4p": 0.28}}, "ground_state": {"method": "r²SCAN", "program": "our DFT code", "energy_above_hull_meV_per_atom": 55, "magnetic_order": "none"}, "notes_on_the_results": {"notes": ["Within 1.5 eV of the Fermi level the density of states, per eV and atom and averaged over about 0.1 eV, is highest (0.63) at +1.20 eV. Within 1.5 eV of the Fermi level it is lowest (0.25) at +0.60 eV."]}, "run_times": {"this_property": ["Our DFT code, r²SCAN single point with density of states, 2 runs (10 atoms, 256 k-points, 1,176-point k-mesh for the density of states): 32 to 38 s each on 16 vCPUs (AMD EPYC).", "Of these, the runs added for the analysis of the shells (methods run: r²SCAN) used 8.5 vCPU-minutes.", "Of these, the runs added for the analysis of the Fermi level (methods run: r²SCAN) used 10 vCPU-minutes.", "A calculation may also rest on runs that weren't added for it."]}}